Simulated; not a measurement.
{"formula": "NiPd12In3", "space_group": "P4/mmm", "property": "orbital make-up of the electronic states", "method": {"name": "r²SCAN, with Löwdin's projections of the states", "program": "our DFT code", "known_error": "In our tests on 61 crystals, our DFT code and VASP agreed within 0.05 eV on a centre and 1 point on a share nine times in ten, but another choice of orbitals often changes a share by 10 to 60% of itself, and typically moves a centre by 0.1 eV, or by 0.3 for an early metal's d and 0.7 for a metal's p."}, "notes": ["Our DFT code projects the states on free atoms' orbitals, made orthogonal by Löwdin's method, and our own script averages over energy, so counts and shares are approximate.", "A shell's centre is the mean energy of the middle 80% of its filled states, over all its element's atoms, and its marks are the means around their 10% and 90% points. Its count includes its share of the bonds, so a formally empty shell has one too.", "Energies are from the Fermi level, and states are counted down to −12 eV, or −17 for In 5s and In 5p. A shell may have gaps between its marks, so its centre is a mean and needn't be a level. Weight in a distant band can pull a mark far out, and the centre too.", "Densities of states are of both spins, and are converged to about 5%, except beside narrow peaks and in dips. Those at the Fermi level are averaged over about 0.1 eV, so beside a steep edge they take in its tail.", "The rest of the states lies in shells that aren't named, such as most elements' outer s, or in no orbital, as between the atoms. Most metals' empty p shells aren't projected on, so their neighbours' counts and shares take in part of that weight.", "These states are calculated without spin–orbit coupling, which would split In 5p.", "The remaining notes are on the crystal's structure and ground state.", "r²SCAN can give a metal moments that are too large, or that the real one lacks, and can choose the wrong order."], "caution": "The crystal's structure or ground state is in some doubt; see the notes after the results.", "structure": {"cell": {"a": 3.976, "c": 15.688}, "sites": [["Ni", "1a", 0, 0, 0], ["Pd", "1c", 0.5, 0.5, 0], ["Pd", "1d", 0.5, 0.5, 0.5], ["Pd", "2h", 0.5, 0.5, 0.2423], ["Pd", "4i", 0, 0.5, 0.1155], ["Pd", "4i", 0, 0.5, 0.3713], ["In", "1b", 0, 0, 0.5], ["In", "2g", 0, 0, 0.2443]], "relaxed_in": "r²SCAN", "starting_structure": "a calculated one from the Alexandria database"}, "values": {"filled_shells": {"Ni 3d": {"electrons_per_atom": 8.7, "centre_eV": -1.76, "lower_mark_eV": -3.7, "upper_mark_eV": -0.3}, "Pd 4d": {"electrons_per_atom": 9.3, "centre_eV": -2.56, "lower_mark_eV": -4.4, "upper_mark_eV": -0.7}, "In 5s": {"electrons_per_atom": 1.1, "centre_eV": -6.04, "lower_mark_eV": -7.8, "upper_mark_eV": -0.7}, "In 5p": {"electrons_per_atom": 1.9, "centre_eV": -3.65, "lower_mark_eV": -5.7, "upper_mark_eV": -1.2}}, "states_at_the_fermi_level_per_eV_per_atom": 0.77, "mean_states_per_eV_per_atom_in_ranges_from_the_fermi_level": {"−1.5 to 0 eV": 1.48, "−0.3 to 0 eV": 1.19, "0 to 0.3 eV": 0.59, "0 to 1.5 eV": 0.33}, "shares_at_the_fermi_level_percent": {"Pd 4d": 70, "Ni 3d": 16, "In 5s": 3, "In 5p": 3, "the rest": 8}, "states_at_the_fermi_level_per_eV_per_atom_of_its_element": {"Ni 3d": 1.99, "Pd 4d": 0.72, "In 5s": 0.14, "In 5p": 0.13}}, "ground_state": {"method": "r²SCAN", "program": "our DFT code", "energy_above_hull_meV_per_atom": 45, "magnetic_order": "antiferromagnetic", "kind_of_order_is_decided_in_this_method": false}, "notes_on_the_results": {"notes": ["Within 1.5 eV of the Fermi level the density of states, per eV and atom and averaged over about 0.1 eV, is highest (2.59) at the lower end of that range. Within 1.5 eV of the Fermi level it is lowest (0.20) at +1.00 eV.", "The remaining notes are on the crystal's structure and ground state.", "The magnetic order is undecided, since the lowest states are too close to rank with confidence.", "In its magnetic order, a distortion strains the crystal by up to 0.3% and shifts atoms by up to 0.01 Å, which is averaged out in the structure that is given."]}, "run_times": {"this_property": ["Our DFT code, r²SCAN single point with density of states, 2 runs (32 atoms, 1,377-point k-mesh for the density of states, spin-polarised): 22 min (225 k-points) and 60 min (686 k-points) on 16 vCPUs (Intel Xeon)."]}}